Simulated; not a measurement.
{"film": "amorphous In₂O₃", "defect": "an oxygen vacancy", "series": "Oxygen vacancies in amorphous In₂O₃, from site to site", "method": "Plane-wave PAW DFT in our DFT code, at the one k-point (¼, ¼, ¼) and at the film's own fixed lattice. r²SCAN found the structures, with the middle of a smooth cutoff at 330 eV in the searches and then at 540 eV. HSE06, DD-PBE0 and HISS are single points at those structures, at 510 eV. DD-PBE0 has 1/ε∞ = 0.243 of exact exchange, by the film's calculated ε∞, and HISS is a double range-separated hybrid. An even number of electrons was relaxed without spin, and then tested for a lower magnetic state in r²SCAN, but in the hybrids only at saddles with a narrow gap. \"HSE06, relaxed\" is no single point, but has each structure converged again in HSE06. At each charge DFT relaxed starting structures about the site, and for a full shell that stayed there a learned potential proposed more. The lowest form at the site was taken, which needn't be the lowest in the cell. Where hops were searched, it then settled, step by step, into any lower minimum that it reaches with its electrons kept, either over less than 0.2 eV or, if that minimum is no hop away, by a way no higher than its lowest hop. Values are for the settled form unless they say otherwise. A vacancy lies at that O site of the perfect film which is left over when all O are matched to those by the least movement, so it can move while trapped electrons stay on some of the same metals. An ionised one often settles at another site, and its main level then includes that move. Annealing, which wasn't done, would let an ionised one find lower sites and the glass close up further about it, and so raise its levels. A formation energy has the Fermi level at the conduction edge, counts O from ½O₂ and H from ½H₂ at rest, and has Kumagai and Oba's correction for a charge's images. A level (q/q′) is the Fermi level at which those charges tie. Levels are counted from the same method's conduction edge in the perfect cell, with its atoms at rest, so a negative one is in the gap and a positive one in the band. That edge is at Γ, from a 2×2×2 mesh. Electrons that spread over more than a quarter of the atoms are the band's, and give no value. Atoms' shares and charges, lengths and harmonic wavenumbers are r²SCAN's. A free energy adds the ideal gas and three modes for each atom that comes or goes, and no other change in the film's vibrations or edges. To see whether the glass itself had relaxed, each full shell's form was undone, with any missing O put back in the best of up to 25 holes. A form one hop away wasn't, and may include such a gain. It's the end of one of the lowest few hops, and others may end lower. In, Ga and Zn count as bonded to O within 2.65, 2.35 and 2.5 Å, and to H within 2.45, 2.2 and 2.25. A bond to O is broken or made if it passes that by 0.15 Å on both sides. Coordinates are in Å from the O, the vacant site, the H or the middle of two H.", "film's_making": "The film is modelled by 7 cubic, periodic and stoichiometric cells of 180 atoms, with no surface and no hydrogen of their own. A learned potential cooled each from a melt, at 30 K/ps from 1,900 to 700 K, at no pressure. Most compositions were cooled more slowly, but those like this one then tend to crystallise. 5 more of this film's cells were dropped for beginning to crystallise. r²SCAN relaxed the cells to zero pressure, though a cube keeps a shear stress of about 1 GPa, and aged them: it put a vacancy (neutral, and +2) or a proton at each O, or a hydride beside each metal atom, relaxed, undid that and relaxed again, and kept any form that was over 0.04 eV lower with no O–O or metal–metal bond. A wider search can still find lower ones. A sputtered or ALD film isn't made so, and its structure may differ.", "known_errors": "At 34 sites r²SCAN's search was repeated with twice the effort and another seed. Of their 60 forms, 49 kept their energy within 0.05 eV. Seven came out lower, by up to 0.4 eV (about 30% of r²SCAN's gap), and four higher, by up to 0.75. Forms in five compositions were relaxed again in cells eight times as large, in r²SCAN at the lower cutoff and with no new search. Some bare vacancies then gave their electrons to the band, and fell by 0.4 to 1.5 eV (30% of r²SCAN's gap or more), so the small cell can hold forms that a film wouldn't. They were all three neutral ones whose filled level lay within 0.3 eV of the conduction edge, three of 13 from there to 0.7, and seven of nine at +1 within 0.6, but none of 13 deeper forms. With electrons kept at the defect, 39 levels moved by 0.05 eV (root mean square; 4% of that gap), and 81 formation energies by 0.06, but 20 others, in which more than five atoms move over 0.5 Å, by 0.18 (15%). At the same structures, 16 r²SCAN levels differed in VASP by 0.04 eV, and 40 formation energies by 0.07 (root mean squares; 3 and 5% of the gap). From each method's conduction edge, 29 levels lay on average 0.57 eV higher in r²SCAN than in the RPA with G₀W₀'s edge, and 0.40 higher in HSE06 (19 and 14% of G₀W₀'s gap). DD-PBE0's and HISS's differed from the RPA's by 2 and 5% of it (root mean squares), though their gaps are 17% wider. Where the ionised vacancy barely stays at its site, how far it settles depends on the search. ", "lab_check": "We found no measured thermodynamic level or formation energy of this defect in an amorphous film, so those and their trends with composition are unchecked. In crystalline ZnO, each method makes the vacancy deep, with no stable +1 charge, as is observed. Its filled level's depth there was 32% (1.0 eV) less than its absorption peak's energy in HSE06, which misses our bar of 0.8 eV, and 9 to 11% less in DD-PBE0 and HISS. With no bar set, 53 neutral vacancies' filled levels in amorphous InGaZnO₄ were compared with the mean optical depths of states in two sorts of transistor, which were put down to vacancies only by comparison with DFT. On average HSE06's were 17 and 31% too shallow, DD-PBE0's 36 and 13% too deep, and HISS's within 15%. HSE06's gap of amorphous InGaZnO₄ is 21% under measured ones, and DD-PBE0's and HISS's are 8 to 9% over.", "cell": {"atoms": "In72 O108", "side_Å": 13.55, "film's_density_g/cm³": 6.77}, "site": "cell 2, site 110 (In3), an O that was chosen at random, apart from its cell's others", "that_O_in_the_perfect_film": {"its_metals_(and_how_many_O_each_has)": "In at 2.03 Å (6 O), In at 2.05 Å (5 O), In at 2.07 Å (5 O)", "Bader_charge_e": -1.29, "electron's_potential_energy_over_the_mean_at_O_eV": 0.04, "atoms_within_3.5_Å_xyz": "O 0.00 0.00 0.00; In 1.19 0.68 1.50; In -0.30 0.21 -2.02; In -0.98 -1.79 0.31; O 0.34 2.25 -1.83; O -1.29 -1.87 -1.84; O -2.90 -0.54 0.29; O 1.60 -1.44 2.17; O 2.64 1.82 0.10; O 0.50 -3.18 -0.01; O -2.24 0.93 -2.17; O -0.24 0.45 3.26; O -1.40 -1.94 2.29; O 0.73 2.84 1.60"}, "cell's_gap_eV": {"r²SCAN": 1.09, "HSE06": 2.04, "DD-PBE0": 2.66, "HISS": 2.96, "HSE06, relaxed": 2.1}, "calculated_static_permittivity_in_the_correction": 15.9, "charges": [{"charge": "+2", "starting_structures": "28, of which 5 went to another place or bonding", "film's_change": {"furthest_move": "In by 1.29 Å", "move_over_0.5_Å": "7 In and 14 O", "bonds_broken": "11 In–O", "bonds_made": "11 In–O"}, "atoms_within_3.5_Å_xyz": "O 0.55 1.18 -1.55; In 1.27 0.76 1.55; In -0.14 -0.69 -2.44; O 1.62 -1.37 1.97; O -2.93 -0.24 0.45; O -0.28 0.44 3.00; O 2.64 1.70 0.16; O -1.54 -2.13 -1.76; O -1.87 0.66 -2.59; O -1.32 -2.23 2.03; In -1.38 -3.04 0.15; O 0.61 -3.27 -0.30; In -1.08 2.58 -1.87", "formation_energy_eV": {"r²SCAN": 2.42, "HSE06": 2.64, "DD-PBE0": 3.19, "HISS": 3.97, "HSE06, relaxed": 2.62}, "of_which_the_images'_correction_in_r²SCAN_eV": 0.36, "a_lower_form_one_hop_away": {"hop": "the vacancy moves", "barrier_in_r²SCAN_eV": 0.91, "formation_energy_eV": {"r²SCAN": 1.75, "HSE06": 1.77, "DD-PBE0": 2.34, "HISS": 2.83, "HSE06, relaxed": 1.77}}}, {"charge": "+1", "starting_structures": "6, of which 3 gave electrons to the conduction band", "trapped_electrons": {"of_the_highest_filled_level": "In with 4 O has 21% (and gains 0.34 e), In with 5 O has 15% (and gains 0.27 e)", "closest_of_those_metals": "In–In at 3.65 Å, against 3.85 in the perfect film"}, "film's_change": {"furthest_move": "In by 0.85 Å", "move_over_0.5_Å": "1 In", "bonds_made": "2 In–O"}, "trapped_electrons'_Kohn–Sham_level_eV": {"r²SCAN": -0.26, "HSE06": -0.63, "DD-PBE0": -1.22, "HISS": -1.11, "HSE06, relaxed": -0.61}, "formation_energy_eV": {"r²SCAN": 3.35, "HSE06": 3.46, "DD-PBE0": 3.74, "HISS": 4.42, "HSE06, relaxed": 3.48}, "of_which_the_images'_correction_in_r²SCAN_eV": 0.09}, {"charge": "0", "starting_structures": "27, of which 1 gave electrons to the conduction band", "trapped_electrons": {"of_the_highest_filled_level": "In with 4 O has 23% (and gains 0.67 e), In with 5 O has 15% (and gains 0.46 e)", "closest_of_those_metals": "In–In at 3.04 Å, against 3.85 in the perfect film"}, "film's_change": {"furthest_move": "In by 0.96 Å", "move_over_0.5_Å": "2 In", "bonds_broken": "1 In–O", "bonds_made": "3 In–O"}, "atoms_within_3.5_Å_xyz": "In -0.13 0.21 -1.49; In 1.05 0.56 1.29; O 0.34 2.34 -1.68; O -2.86 -0.54 0.48; O 1.57 -1.46 2.10; O -2.09 0.84 -2.00; O -1.33 -2.10 -1.73; In -1.42 -2.67 0.32; O -0.31 0.38 3.16; O 0.65 2.78 1.51; O 2.67 1.85 0.05; O 0.55 -3.22 -0.05; O -1.38 -2.14 2.26", "trapped_electrons'_Kohn–Sham_level_eV": {"r²SCAN": -0.5, "HSE06": -1.01, "DD-PBE0": -1.61, "HISS": -1.52, "HSE06, relaxed": -1.18}, "formation_energy_eV": {"r²SCAN": 3.3, "HSE06": 3.17, "DD-PBE0": 3.17, "HISS": 3.71, "HSE06, relaxed": 3.15}}], "level_(+2/0)_from_the_conduction_edge_eV": {"r²SCAN": 0.44, "HSE06": 0.27, "DD-PBE0": -0.01, "HISS": -0.13, "HSE06, relaxed": 0.26}, "that_level_with_the_lower_forms_one_hop_away_eV": {"r²SCAN": 0.78, "HSE06": 0.7, "DD-PBE0": 0.42, "HISS": 0.44, "HSE06, relaxed": 0.69}, "stable_charge_at_the_conduction_edge,_before_any_hop": {"r²SCAN": "+2", "HSE06": "+2", "DD-PBE0": "0", "HISS": "0", "HSE06, relaxed": "+2"}, "those_methods_agree_on_it": false, "levels_with_every_charge_at_the_chosen_site_eV": {"(+2/+1)": {"r²SCAN": 0.93, "HSE06": 0.82, "DD-PBE0": 0.55, "HISS": 0.45, "HSE06, relaxed": 0.86}, "(+1/0)": {"r²SCAN": -0.05, "HSE06": -0.29, "DD-PBE0": -0.57, "HISS": -0.71, "HSE06, relaxed": -0.33}}, "correlation_energy_U_there,_the_second_electron's_level_less_the_first's_eV": {"r²SCAN": -0.99, "HSE06": -1.11, "DD-PBE0": -1.13, "HISS": -1.16, "HSE06, relaxed": -1.18}, "notes": ["At charge +2, the film doesn't go back once the defect is undone, but in r²SCAN stays 0.53 eV over where it began.", "At charge +1, in r²SCAN, the highest filled level lies over the conduction edge or within 0.6 eV of it, so in a larger cell the band may take its electrons.", "In DD-PBE0 and HISS, the other charge is the stable one after that hop."], "note_on_the_runs": "A run of rough relaxations has up to four, with the time of all and the steps of the longest.", "run_times": ["rough r²SCAN relaxations of a search, in our DFT code, 33 runs (179 to 180 atoms): 54 to 1,073 s each on 8 vCPUs (AMD EPYC, Intel Xeon).", "relaxations with a learned potential, and not DFT, 2 runs (179 atoms): 7 to 8 s each on one shared H100.", "r²SCAN relaxation and single point, in our DFT code, 5 runs (179 to 180 atoms): 180 to 397 s each on 8 vCPUs (AMD EPYC).", "single points in HSE06, DD-PBE0, HISS, with the search for lower states, in our DFT code, 4 runs (179 to 180 atoms): 42 to 163 s each on one H200.", "HSE06 relaxation and single point, in our DFT code, 4 runs (179 to 180 atoms): 24 to 61 s each on one H200.", "rough r²SCAN relaxations of a search, in our DFT code, 3 runs (179 atoms): 157 to 433 s each on 4 vCPUs (AMD EPYC).", "the molecule O₂ in each method, in our DFT code (2 atoms): 53 s on one H200.", "r²SCAN force constants by finite differences, in our DFT code (180 atoms): 345 s on 8 vCPUs (AMD EPYC).", "single points in r²SCAN, HSE06, DD-PBE0, HISS, with the search for lower states, in our DFT code (180 atoms): 145 s on one H200.", "single points in HSE06, with the search for lower states, in our DFT code (180 atoms): 43 s on one H200."]}